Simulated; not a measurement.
{"formula": "MgHf2Rh4Sn", "space_group": "R-3m", "property": "relaxed structure and formation energy", "method": {"name": "r²SCAN", "program": "dft", "known_error": "On alloys and other crystals with few anions or none in our tests, it missed measured formation enthalpies by 0.05 eV per atom and volumes by 1.5% on average. Its competing phases and elements may have used any of our builds. Put on one zero, their energies agreed within 0.13 meV per atom in nine of ten, but about one magnetic run in fifty ended in another state."}, "notes": ["A learned potential took the relaxation's first steps, and DFT finished it. No distortion of lower symmetry was looked for, except any that an order of spins or orbitals brings, so the crystal may be unstable against one.", "The values with spin–orbit coupling rest on a further run, with no atom moved and the spins started along c. All the others leave it out.", "The hull is built from a list of measured and predicted phases of these elements, in the same method. Most of those were relaxed by a learned potential and then loosely by DFT, which in a few left the potential's cell as it was.", "In our tests the cohesive energies of 22 transition metals missed by 0.4 eV per atom on average, and a compound carries its elements' errors in proportion.", "The states at the Fermi level are averaged over about 0.1 eV.", "A label such as Rh1 counts that element's sites, in the structure's order.", "Our list of phases has no other structure of this formula, so none was compared.", "r²SCAN puts grey tin, the reference for Sn, about 0.1 eV per atom too far below white tin, the metal (against the real difference in Mehl et al., arXiv:2010.07168). So a metal's formation energy can be about 0.1 eV too high for each Sn atom, as our fit to measured intermetallics also finds, with a wide scatter. That changes its energy above the hull only where elemental Sn is a competing phase."], "caution": "Some of these results are doubtful; see the notes after them.", "values": {"formation_energy_eV_per_atom": -0.858, "energy_above_hull_meV_per_atom": 22, "cohesive_energy_eV_per_atom": 5.79, "band_gap_eV": 0.0, "states_at_fermi_level_per_eV_per_atom": 0.63, "unenhanced_sommerfeld_coefficient_mJ_per_K2_per_mol_of_atoms": 1.49, "density_g_per_cm3": 11.57, "volume_Å3_per_atom": 16.36, "magnetic_order": "ferromagnetic", "kind_of_order_is_decided_in_this_method": false, "net_moment_μB_per_formula_unit": 0.92, "formation_energy_with_spin_orbit_eV_per_atom": -0.86, "band_gap_with_spin_orbit_eV": 0.0, "dimensions_of_bonding": 3, "is_polar": false, "nearest_neighbours_Å": {"Hf–Rh": 2.72, "Mg–Rh": 2.75, "Rh–Sn": 2.78}, "neighbours": {"Mg": "8 Rh (2 at 2.75 and 6 at 2.76 Å) and 6 Hf at 3.18 Å", "Hf": "8 Rh at 2.72 to 2.84 Å, 3 Mg at 3.18 Å and 3 Sn at 3.22 Å", "Rh1": "1 Mg at 2.75 Å, 4 Hf (3 at 2.77 and 1 at 2.84 Å), 3 Sn at 2.78 Å and 6 Rh (3 at 3.19 and 3 at 3.23 Å)", "Rh2": "4 Hf (1 at 2.72 and 3 at 2.76 Å), 3 Mg at 2.76 Å, 1 Sn at 2.79 Å and 6 Rh (3 at 3.18 and 3 at 3.19 Å)", "Sn": "8 Rh (6 at 2.78 and 2 at 2.79 Å) and 6 Hf at 3.22 Å"}, "lowest_mixture_of_other_formulas": [{"formula": "MgHfRh2", "space_group": "Fm-3m", "share_of_atoms": 0.409, "formation_energy_eV_per_atom": -0.906, "structure_is_from": "the Materials Project"}, {"formula": "Hf2Rh3Sn2", "space_group": "R3m", "share_of_atoms": 0.318, "formation_energy_eV_per_atom": -0.844, "structure_is_by_analogy": true}, {"formula": "Hf2Rh5Sn", "space_group": "Pbam", "share_of_atoms": 0.182, "formation_energy_eV_per_atom": -0.919, "structure_is_from": "Alexandria"}, {"formula": "Mg2HfRh4Sn", "space_group": "P4/mmm", "share_of_atoms": 0.091, "formation_energy_eV_per_atom": -0.805, "structure_is_from": "OQMD"}], "energy_above_that_mixture_meV_per_atom": 22}, "structure": {"cell": {"a": 4.519, "c": 22.198}, "sites": [["Mg", "3a", 0, 0, 0], ["Hf", "6c", 0, 0, 0.2517], ["Rh", "6c", 0, 0, 0.1238], ["Rh", "6c", 0, 0, 0.3741], ["Sn", "3b", 0, 0, 0.5]], "relaxed_in": "r²SCAN", "before_relaxation": {"source": "a calculated one from the Alexandria database", "space_group": "R-3m", "cell": {"a": 4.547, "c": 22.358}, "sites": [["Mg", "3a", 0, 0, 0], ["Hf", "6c", 0, 0, 0.2518], ["Rh", "6c", 0, 0, 0.1236], ["Rh", "6c", 0, 0, 0.3739], ["Sn", "3b", 0, 0, 0.5]]}}, "notes_on_the_results": {"notes": ["The formation energy is relative to hcp Mg, hcp Hf, fcc Rh and grey Sn.", "The magnetic order is undecided, since the lowest states are too close to rank with confidence. DFT often gives a metal weak moments that the real one lacks, so this one's may not be real.", "Its states at the Fermi level have no value with spin–orbit coupling, since the ground state and the further runs with it and without it don't all have the same net moment, which may or may not be the coupling's doing.", "The moments vanish in a run with spin–orbit coupling, so the magnetic order that is given may exist only without it."]}, "run_times": {"relaxation_and_ground_state": ["The learned potential PET-MAD, first guess at the structure, which DFT may not use (8 atoms): 16 s on 4 vCPUs (AMD EPYC).", "r²SCAN single point, 7 runs: from 8 s (8 atoms, 256 k-points, light settings) to 81 s (16 atoms, 128 k-points, spin-polarised, light settings) on 4 vCPUs (AMD EPYC), summing to 3.6 min.", "r²SCAN single point, 5 runs (spin-polarised): from 15 s (8 atoms, 864 k-points) to 44 s (16 atoms, 128 k-points, light settings) on 16 vCPUs (AMD EPYC), summing to 2.0 min.", "r²SCAN relaxation (8 atoms, 256 k-points, spin-polarised, 5 steps): 17 s on 16 vCPUs (AMD EPYC).", "r²SCAN single point with band energies (8 atoms, 864 k-points, bands at 180 k-points, spin-polarised): 29 s on 16 vCPUs (AMD EPYC).", "r²SCAN single point with density of states, 2 runs (8 atoms, 196 k-points, 1,568-point k-mesh for the density of states, spin-polarised): 12 to 15 s each on 16 vCPUs (AMD EPYC).", "r²SCAN+SOC single point with density of states, 2 runs (8 atoms, 196 k-points, 1,568-point k-mesh for the density of states): 45 to 52 s each on 16 vCPUs (AMD EPYC).", "r²SCAN+SOC single point with density of states (8 atoms, 196 k-points, 1,568-point k-mesh for the density of states): 4.0 min on 16 vCPUs (AMD EPYC).", "Together these used 2.6 vCPU-hours."]}}